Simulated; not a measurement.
{"formula": "Li4InRh3O8", "space_group": "R-3m", "property": "orbital make-up of the electronic states", "method": {"name": "r²SCAN, with Löwdin's projections of the states", "program": "our DFT code", "known_error": "In our tests on 61 crystals, our DFT code and VASP agreed within 0.05 eV on a centre and 1 point on a share nine times in ten, but another choice of orbitals often changes a share by 10 to 60% of itself, and typically moves a centre by 0.1 eV, or by 0.3 for an early metal's d and 0.7 for a metal's p."}, "notes": ["Our DFT code projects the states on free atoms' orbitals, made orthogonal by Löwdin's method, and our own script averages over energy, so counts and shares are approximate.", "A shell's centre is the mean energy of the middle 80% of its filled states, over all its element's atoms, and its marks are the means around their 10% and 90% points. Its count includes its share of the bonds, so a formally empty shell has one too.", "What a shell has below the lowest energy that is counted, as in the 2s bands of N, O and F, is left out, so its count can be short.", "Energies are from the valence-band top, and states are counted down to −12 eV, or −17 for In 5s. A shell may have gaps between its marks, so its centre is a mean and needn't be a level. Weight in a distant band can pull a mark far out, and the centre too.", "The shares of the highest filled and the lowest empty state are means over any states that are degenerate with them. Those within 0.3 eV can differ, since a flatter band nearby can outweigh that state.", "The rest of the states lies in shells that aren't named, such as most elements' outer s, or in no orbital, as between the atoms. Most metals' empty p shells aren't projected on, so their neighbours' counts and shares take in part of that weight.", "These states are calculated without spin–orbit coupling, which would split In 5p.", "The remaining notes are on the crystal's structure and ground state.", "The gap of an oxide of Zn, Cd, In or tetravalent Sn in r²SCAN is often half the real one."], "structure": {"cell": {"a": 6.12, "c": 14.411}, "sites": [["Li", "3a", 0, 0, 0], ["Li", "9e", 0.5, 0, 0], ["In", "3b", 0, 0, 0.5], ["Rh", "9d", 0.5, 0, 0.5], ["O", "6c", 0, 0, 0.2411], ["O", "18h", 0.1606, 0.8394, 0.0875]], "relaxed_in": "r²SCAN", "starting_structure": "a calculated one from the Alexandria database"}, "values": {"filled_shells": {"In 5s": {"electrons_per_atom": 0.6, "centre_eV": -5.92, "lower_mark_eV": -7.5, "upper_mark_eV": -0.8}, "In 5p": {"electrons_per_atom": 0.7, "centre_eV": -5.33, "lower_mark_eV": -6.4, "upper_mark_eV": -2.8}, "Rh 4d": {"electrons_per_atom": 7.4, "centre_eV": -2.34, "lower_mark_eV": -6.1, "upper_mark_eV": -0.4}, "O 2p": {"electrons_per_atom": 5.0, "centre_eV": -4.19, "lower_mark_eV": -6.2, "upper_mark_eV": -1.5}}, "shares_within_0.3_eV_of_the_valence_band_top_percent": {"Rh 4d": 67, "O 2p": 31, "In 5s": 1, "the rest": 2}, "shares_within_0.3_eV_of_the_conduction_band_bottom_percent": {"Rh 4d": 60, "O 2p": 23, "In 5p": 2, "the rest": 15}, "shares_of_the_highest_filled_state_percent": {"Rh 4d": 63, "O 2p": 36, "the rest": 1}, "shares_of_the_lowest_empty_state_percent": {"Rh 4d": 61, "O 2p": 18, "In 5p": 3, "the rest": 18}}, "ground_state": {"method": "r²SCAN", "program": "our DFT code", "energy_above_hull_meV_per_atom": 15, "magnetic_order": "none"}, "run_times": {"this_property": ["Our DFT code, r²SCAN single point with density of states (16 atoms, 5×5×5 k-mesh, 11×11×11 k-mesh for the density of states): 20 s on 16 vCPUs (Intel Xeon)."]}}